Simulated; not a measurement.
{"series": "Ions by the loss of F from SiFBrIₙ, in the gas", "what_changes": "the number of I ligands, n", "about": "These values are gathered from the members' own records, and the series may have further members that aren't given here. A pair of members is compared in the methods that have both. The methods disagree on it if two put it in opposite orders, each by more than any stated margin, and it's otherwise too close to tell if one is within that margin. Signs are counted likewise. A percentage is null where the mean size is within the margin. Agreement between methods doesn't show that they're right.", "quantities": [{"quantity": "the threshold at 0 K of dissociative attachment, with the electron on what is lost, in eV", "methods_and_checks": ["A threshold is the least energy that an electron has to bring for the parts at rest, with no barrier or resonance calculated, and a negative one means that the step gives out energy. Single points in PySCF, in a triple-zeta basis with diffuse functions (quadruple zeta for CCSD(T)), on ωB97X-D3(BJ) structures, with a shared spin–orbit shift and, unless the value is vertical, zero-point energy. A member may never have been made. Each ion has the lowest form that any start reached. Other isomers weren't searched for, and may lie lower. Thresholds of attachment aren't checked against measurements."], "members": [{"member": "e⁻ + SiFBr → SiBr + F⁻", "ωB97M-V": 3.0, "PBE0-D3(BJ)": 2.83, "r²SCAN-D4": 2.88, "B2GP-PLYP-D3(BJ)": 2.84, "CCSD(T)": 2.91}, {"member": "e⁻ + SiFBrI → SiBrI + F⁻", "ωB97M-V": 1.22, "PBE0-D3(BJ)": 1.44, "r²SCAN-D4": 1.61, "B2GP-PLYP-D3(BJ)": 1.32, "CCSD(T)": 1.32}, {"member": "e⁻ + SiFBrI2 → SiBrI2 + F⁻", "ωB97M-V": 2.93, "PBE0-D3(BJ)": 2.73, "r²SCAN-D4": 2.77, "B2GP-PLYP-D3(BJ)": 2.78, "CCSD(T)": 2.92}], "agreement": {"margin": 0.05, "all methods": {"on_each_member's_sign": {"agree": 3, "disagree": 0}, "on_each_pair's_order": {"agree": 2, "disagree": 0, "too_close_to_tell": 1}}, "PBE0-D3(BJ) against ωB97M-V": {"on_each_member's_sign": {"agree": 3, "disagree": 0}, "on_each_pair's_order": {"agree": 3, "disagree": 0}, "mean_difference": -0.05, "mean_absolute_difference_as_percent_of_the_mean_size": 8.3, "mean_absolute_difference_in_changes_between_members_as_percent_of_their_mean_size": 23.6}, "r²SCAN-D4 against ωB97M-V": {"on_each_member's_sign": {"agree": 3, "disagree": 0}, "on_each_pair's_order": {"agree": 3, "disagree": 0}, "mean_difference": 0.0367, "mean_absolute_difference_as_percent_of_the_mean_size": 9.4, "mean_absolute_difference_in_changes_between_members_as_percent_of_their_mean_size": 30.9}, "B2GP-PLYP-D3(BJ) against ωB97M-V": {"on_each_member's_sign": {"agree": 3, "disagree": 0}, "on_each_pair's_order": {"agree": 3, "disagree": 0}, "mean_difference": -0.07, "mean_absolute_difference_as_percent_of_the_mean_size": 5.7, "mean_absolute_difference_in_changes_between_members_as_percent_of_their_mean_size": 14.6}, "CCSD(T) against ωB97M-V": {"on_each_member's_sign": {"agree": 3, "disagree": 0}, "on_each_pair's_order": {"agree": 2, "disagree": 0, "too_close_to_tell": 1}, "mean_difference": 0.0, "mean_absolute_difference_as_percent_of_the_mean_size": 2.8, "mean_absolute_difference_in_changes_between_members_as_percent_of_their_mean_size": 10.7}}}, {"quantity": "the threshold at 0 K of dissociative ionisation, in eV", "methods_and_checks": ["A threshold is the least energy that an electron has to bring for the parts at rest, with no barrier or resonance calculated, and a negative one means that the step gives out energy. Single points in PySCF, in a triple-zeta basis with diffuse functions (quadruple zeta for CCSD(T)), on ωB97X-D3(BJ) structures, with a shared spin–orbit shift and, unless the value is vertical, zero-point energy. A member may never have been made. Each ion has the lowest form that any start reached. Other isomers weren't searched for, and may lie lower. The check that follows covers only the members that are marked as within it. On 16 measured thresholds of dissociative ionisation (of halomethanes, three hydrides and three carbonyls), ωB97M-V is off by a mean of 0.25 eV (2.1%), which passes the limit of 3% that was set beforehand, as do its trends."], "members": [{"member": "e⁻ + SiFBr → SiBr⁺ + F + 2 e⁻", "ωB97M-V": 13.44, "PBE0-D3(BJ)": 13.45, "r²SCAN-D4": 13.6, "B2GP-PLYP-D3(BJ)": 13.43, "CCSD(T)": 13.52}, {"member": "e⁻ + SiFBrI → SiBrI⁺ + F + 2 e⁻", "ωB97M-V": 13.55, "PBE0-D3(BJ)": 13.48, "r²SCAN-D4": 13.6, "B2GP-PLYP-D3(BJ)": 13.52, "CCSD(T)": 13.61}, {"member": "e⁻ + SiFBrI2 → SiBrI2⁺ + F + 2 e⁻", "ωB97M-V": 13.57, "PBE0-D3(BJ)": 13.36, "r²SCAN-D4": 13.48, "B2GP-PLYP-D3(BJ)": 13.42, "CCSD(T)": 13.57}], "agreement": {"margin": 0.05, "all methods": {"on_each_member's_sign": {"agree": 3, "disagree": 0}, "on_each_pair's_order": {"agree": 0, "disagree": 1, "too_close_to_tell": 2}}, "PBE0-D3(BJ) against ωB97M-V": {"on_each_member's_sign": {"agree": 3, "disagree": 0}, "on_each_pair's_order": {"agree": 0, "disagree": 1, "too_close_to_tell": 2}, "mean_difference": -0.09, "mean_absolute_difference_as_percent_of_the_mean_size": 0.7, "mean_absolute_difference_in_changes_between_members_as_percent_of_their_mean_size": 169.2}, "r²SCAN-D4 against ωB97M-V": {"on_each_member's_sign": {"agree": 3, "disagree": 0}, "on_each_pair's_order": {"agree": 0, "disagree": 1, "too_close_to_tell": 2}, "mean_difference": 0.04, "mean_absolute_difference_as_percent_of_the_mean_size": 0.7, "mean_absolute_difference_in_changes_between_members_as_percent_of_their_mean_size": 192.3}, "B2GP-PLYP-D3(BJ) against ωB97M-V": {"on_each_member's_sign": {"agree": 3, "disagree": 0}, "on_each_pair's_order": {"agree": 1, "disagree": 0, "too_close_to_tell": 2}, "mean_difference": -0.0633, "mean_absolute_difference_as_percent_of_the_mean_size": 0.5, "mean_absolute_difference_in_changes_between_members_as_percent_of_their_mean_size": 107.7}, "CCSD(T) against ωB97M-V": {"on_each_member's_sign": {"agree": 3, "disagree": 0}, "on_each_pair's_order": {"agree": 1, "disagree": 0, "too_close_to_tell": 2}, "mean_difference": 0.0467, "mean_absolute_difference_as_percent_of_the_mean_size": 0.3, "mean_absolute_difference_in_changes_between_members_as_percent_of_their_mean_size": 61.5}}}, {"quantity": "the threshold at 0 K of dissociative attachment, with the electron on what remains, in eV", "methods_and_checks": ["A threshold is the least energy that an electron has to bring for the parts at rest, with no barrier or resonance calculated, and a negative one means that the step gives out energy. Single points in PySCF, in a triple-zeta basis with diffuse functions (quadruple zeta for CCSD(T)), on ωB97X-D3(BJ) structures, with a shared spin–orbit shift and, unless the value is vertical, zero-point energy. A member may never have been made. Each ion has the lowest form that any start reached. Other isomers weren't searched for, and may lie lower. Thresholds of attachment aren't checked against measurements."], "members": [{"member": "e⁻ + SiFBr → SiBr⁻ + F", "ωB97M-V": 5.1, "PBE0-D3(BJ)": 4.64, "r²SCAN-D4": 4.7, "B2GP-PLYP-D3(BJ)": 4.91, "CCSD(T)": 4.9}, {"member": "e⁻ + SiFBrI → SiBrI⁻ + F", "ωB97M-V": 3.02, "PBE0-D3(BJ)": 2.95, "r²SCAN-D4": 3.14, "B2GP-PLYP-D3(BJ)": 3.08, "CCSD(T)": 3.04}, {"member": "e⁻ + SiFBrI2 → SiBrI2⁻ + F", "ωB97M-V": 2.95, "PBE0-D3(BJ)": 2.87, "r²SCAN-D4": 3.05, "B2GP-PLYP-D3(BJ)": 3.01, "CCSD(T)": 3.05}], "agreement": {"margin": 0.05, "all methods": {"on_each_member's_sign": {"agree": 3, "disagree": 0}, "on_each_pair's_order": {"agree": 2, "disagree": 0, "too_close_to_tell": 1}}, "PBE0-D3(BJ) against ωB97M-V": {"on_each_member's_sign": {"agree": 3, "disagree": 0}, "on_each_pair's_order": {"agree": 3, "disagree": 0}, "mean_difference": -0.203, "mean_absolute_difference_as_percent_of_the_mean_size": 5.5, "mean_absolute_difference_in_changes_between_members_as_percent_of_their_mean_size": 18.1}, "r²SCAN-D4 against ωB97M-V": {"on_each_member's_sign": {"agree": 3, "disagree": 0}, "on_each_pair's_order": {"agree": 3, "disagree": 0}, "mean_difference": -0.06, "mean_absolute_difference_as_percent_of_the_mean_size": 5.6, "mean_absolute_difference_in_changes_between_members_as_percent_of_their_mean_size": 24.2}, "B2GP-PLYP-D3(BJ) against ωB97M-V": {"on_each_member's_sign": {"agree": 3, "disagree": 0}, "on_each_pair's_order": {"agree": 3, "disagree": 0}, "mean_difference": -0.0233, "mean_absolute_difference_as_percent_of_the_mean_size": 2.8, "mean_absolute_difference_in_changes_between_members_as_percent_of_their_mean_size": 11.6}, "CCSD(T) against ωB97M-V": {"on_each_member's_sign": {"agree": 3, "disagree": 0}, "on_each_pair's_order": {"agree": 2, "disagree": 0, "too_close_to_tell": 1}, "mean_difference": -0.0267, "mean_absolute_difference_as_percent_of_the_mean_size": 2.9, "mean_absolute_difference_in_changes_between_members_as_percent_of_their_mean_size": 14.0}}}]}